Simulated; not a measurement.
{"property": "core-level binding energies and their shifts (XPS)", "surface": "amorphous SiO₂ with 4.1 OH per nm²", "species": "HfI4 (hafnium tetraiodide), adsorbed whole. Its Hf is bonded to 2 O of the surface. It accepts 1 hydrogen bond.", "structure_from": "r²SCAN+rVV10 in our DFT code relaxed it, after a search with a learned potential. It's the lowest structure found in which the adsorbate stays whole, and its reactions, which may lead lower, weren't searched for. In that functional it lies at -1.36 eV from the clean slab and the free adsorbate.", "series": ["Core levels after adsorption of compounds of Hf on amorphous SiO₂ with 4.1 OH per nm², changing the ligands", "Core levels after adsorption of the compounds MI4 on amorphous SiO₂ with 4.1 OH per nm², changing the central atom M", "Core levels after adsorption of HfI4 on hydroxylated amorphous oxides, changing the oxide", "Core levels after adsorption of HfI4 on hydroxylated SiO₂, changing its form and face", "Core levels after adsorption of HfI4 on the metals, nitrides and oxides that meet in selective deposition, changing the surface", "Core levels after adsorption of HfI4 on amorphous SiO₂, changing how the surface is ended"], "slab": "The slab was cut from a glass that the learned potential PET-MAD-S 1.6 quenched from the melt, and that r²SCAN+rVV10 relaxed to zero stress. Its lower part is held, and the cut bonds there are capped with H or OH. That potential chose which silanols to condense, and annealed the top, and r²SCAN+rVV10 then chose among several forms. Here its cell has 60 O, 29 Si, 12 H, Hf and 4 I in all, on 1.45 nm², which makes 0.69 of the added species per nm². This is one patch of 1.5 nm² of one glass, whose sites differ from each other and from other patches'. It has strained small rings, and hollows about 5 Å deep. The clean face is metastable, as a rearranged form of a slab of 101 atoms lies about 1.6 eV lower in r²SCAN+rVV10.", "definition": "A binding energy is the energy that takes one electron out of that atom's core shell, with the other electrons relaxed and the nuclei held, as in the main line of an X-ray photoelectron spectrum (XPS). It counts from the clean face's vacuum level, with the substrate's own lines held where they are on the clean face, as spectra are aligned in practice. A measured spectrum counts from the sample's Fermi level, and so lies several eV lower, so it's the distances between the lines here, the substrate's included, that compare with one. A shift is this line less the other, so that a positive one is a higher binding energy. Its initial-state part is the change in the depth of the shell's Kohn–Sham level without a hole, and its final-state part is the rest, which is negative where the hole is better screened. Satellites, multiplets and vibrations are left out.", "method": "Plane-wave PAW DFT in VASP 6.6.1, in r²SCAN, HSE06 and PBEsol, all on that one structure, with a cutoff of 450 eV, real-space projectors, Gaussian smearing of 0.05 eV, the Γ point, and the Coulomb kernel cut off across the vacuum. The PAW files are O, Si_GW, H, Hf_sv_GW and I. Each energy is the difference of two self-consistent total energies, with and without the hole (ΔSCF). The hole is spherical and has no spin, and the rest of the core is frozen. The runs have no spin. The electron leaves the slab. Our own classical correction turns the thin slab, with a hole in every cell, into a thick solid with one hole. It treats the hole as a charge in a layered dielectric (after Komsa and Pasquarello, Phys. Rev. Lett. 110, 095505, 2013), whose permittivity is the slab's own answer to a field in r²SCAN. With a hole the bands' fillings are held, with few or no empty bands, so VASP's warnings of too few bands and of their order are expected. The energy is minimised until a step gains under 3 meV, or for at most 16 steps (twice, if those still gain over 30), in PBEsol from the ground state's orbitals, and then in each other functional from the last one's. That aims at the state which grows out of the ground state, though where the hole pulls an empty level down, electrons can drift into it. Charges are Bader's, from critic2, and count the hole's own. They're only a rough guide to a shift, since a hole makes its atom's basin swell, and the border between two atoms of one element moves easily. So a species' gain of Bader electrons overstates what the hole draws from the slab, most of all where its atom is bonded to the surface. A bond here is a distance within about 0.4 Å of the sum of two covalent radii.", "scale": "The calculation gives only differences, so each functional is made to match one measured line of each element, which no shift depends on: Hf 4f7/2 at 14.2 eV from the Fermi level in hafnium (as given by the X-Ray Data Booklet), with HSE06 made to match r²SCAN on HfCl4 gas instead; I 3d5/2 at 627.56 eV in HI gas (as given by Beach, 1985); O 1s at 539.9 eV in H2O gas (as given by Ozaki et al., 2016); Si 2p3/2 at 107.1 eV in SiH4 gas (our estimate from the 107.3 eV that Ozaki et al., 2016 give for Si 2p, which we take for the doublet's centre). ", "known_errors": "Our lab check was on OH, water and small molecules on oxides, half of them on TiO₂. r²SCAN missed 14 measured shifts between two lines of one element in one sample by 0.30 eV on average, or 11% of their mean size (HSE06 by 0.31 eV and PBEsol by 0.29 eV), and by 1.1 at most, and had the right sign in 14 of the 14 of 0.2 eV or more. It missed 4 distances between lines of unlike elements by 0.34 eV on average, or 0.16% (HSE06 by 0.26 eV and PBEsol by 0.53 eV), and by 0.5 at most. That met our own marks. It had no case like this one, with such a species on this sort of substrate, so these values' errors may be larger. A transition metal's own line in a compound is less sure: r²SCAN missed 6 measured shifts of Ti, Cr, Fe and Co between gases by 0.45 eV on average, or 18% (HSE06 by 0.30 eV). The scale of Hf is set in a metallic crystal, and carries over to other materials less well. On such scales r²SCAN's binding energies of gases were off from measurements by -0.1 to +0.1 eV for Sn, -1.2 to -0.3 eV for Ti, -1.1 to -0.3 eV for Cr, +0.3 to +0.4 eV for Fe and +0.2 to +0.9 eV for Co (at most 0.3%), and no other element was tested. A distance between such a line and another element's has that error too, and shifts between like compounds should be surer. On the molecules by which we chose the PAW files, r²SCAN's shifts differed on average from those of all-electron PySCF, whose whole core relaxes, by 0.04 eV for Hf (2%; 3 molecules; 0.25 eV in the final-state part alone), 0.05 eV for I (1%; 3 molecules; 0.32 eV in the final-state part alone), 0.03 eV for O (2%; 8 molecules; 0.05 eV in the final-state part alone) and 0.18 eV for Si (7%; 6 molecules; 0.11 eV in the final-state part alone). In tests on a few insulators and semiconductors, a line moved by 0.03 eV on average and 0.16 at most with the holes twice as far apart, at the same coverage (21 holes, in PBEsol); by 0.03 eV on average and 0.10 at most with a thicker slab (9 holes, in PBEsol); by 0.01 eV on average and 0.08 at most with a finer k-mesh (15 holes, in PBEsol); by 0.03 eV on average and 0.13 at most with a cutoff of 600 eV and exact projectors (9 holes, in r²SCAN). Between our thin slabs of one compound, the distance of the substrate's own lines from each other varies by up to about 0.4 eV (0.7 in SrTiO₃). No shift of a surface species from a free molecule was checked against measurements, and such a one also has the error of the face's vacuum level. The lines are for this coverage, and include the field of the species in the other cells. In three PBEsol tests outside metals, a quarter of the coverage moved a line by 0.14 to 0.37 eV, or 14 to 27% of the species' change to the vacuum level. A line also depends on its structure: bonds 0.02 Å shorter moved one molecule's Hf 4f by 0.22 eV.", "substrate": {"about": "Its own lines are of a hole on one atom near the clean slab's middle, which is only 5 Å under its outermost atoms, moved by their initial-state shifts to the mean of that element's atoms there.", "binding_energy_eV": {"Si 2p3/2": {"r²SCAN": 108.86, "HSE06": 108.91, "PBEsol": 108.59}, "O 1s": {"r²SCAN": 538.2, "HSE06": 538.17, "PBEsol": 538.16}}, "standard_deviation_of_those_atoms'_levels_in_r²SCAN_eV": {"Si": 0.18, "O": 0.16}, "electronic_permittivity_in_the_slab's_middle_in_r²SCAN": 2.3, "change_of_the_vacuum_level_from_the_clean_face's_in_r²SCAN_eV": 0.73}, "lines": [{"line": "Hf 4f7/2", "atom": "Hf1", "which_is": "Hf in HfI4, bonded to 4 I, and to 2 O of the surface", "atoms_like_it_with_itself": 1, "bond_lengths_ang": {"I": [2.69, 2.76, 2.81, 2.82], "surface O": [2.27, 2.3]}, "height_over_the_clean_face's_outermost_heavy_atom_ang": 0.9, "binding_energy_eV": {"r²SCAN": 22.34, "HSE06": 22.4, "PBEsol": 21.92}, "shifts": [{"from": "free HfI4's Hf bonded to 4 I", "eV": {"r²SCAN": -0.95, "HSE06": -0.94, "PBEsol": -1.04}, "initial-state_part_in_r²SCAN_eV": -0.38, "final-state_part_in_r²SCAN_eV": -0.57}], "in_r²SCAN": {"bader_charge_without_and_with_the_hole_e": [2.15, 1.95], "species'_gain_of_bader_electrons_with_the_hole": 0.14, "correction_for_the_hole's_images_already_included_eV": 2.46}}, {"line": "I 3d5/2", "atom": "I2", "which_is": "I in HfI4, bonded to Hf", "atoms_like_it_with_itself": 2, "bond_lengths_ang": {"Hf": [2.82]}, "height_over_the_clean_face's_outermost_heavy_atom_ang": -0.9, "binding_energy_eV": {"r²SCAN": 624.2, "HSE06": 624.23, "PBEsol": 624.21}, "shifts": [{"from": "free HfI4's I bonded to Hf", "eV": {"r²SCAN": -2.1, "HSE06": -2.12, "PBEsol": -2.11}, "initial-state_part_in_r²SCAN_eV": -1.37, "final-state_part_in_r²SCAN_eV": -0.73}], "in_r²SCAN": {"bader_charge_without_and_with_the_hole_e": [-0.57, 0.09], "species'_gain_of_bader_electrons_with_the_hole": 0.08, "correction_for_the_hole's_images_already_included_eV": 2.37}}, {"line": "I 3d5/2", "atom": "I3", "which_is": "I in HfI4, bonded to Hf", "atoms_like_it_with_itself": 2, "bond_lengths_ang": {"Hf": [2.69]}, "height_over_the_clean_face's_outermost_heavy_atom_ang": 1.8, "binding_energy_eV": {"r²SCAN": 624.72, "HSE06": 624.75, "PBEsol": 624.73}, "shifts": [{"from": "free HfI4's I bonded to Hf", "eV": {"r²SCAN": -1.58, "HSE06": -1.59, "PBEsol": -1.59}, "initial-state_part_in_r²SCAN_eV": -0.96, "final-state_part_in_r²SCAN_eV": -0.62}], "in_r²SCAN": {"bader_charge_without_and_with_the_hole_e": [-0.49, 0.14], "species'_gain_of_bader_electrons_with_the_hole": 0.09, "range_of_the_like_atoms'_initial-state_shifts_from_this_one_eV": [0.0, 0.05], "correction_for_the_hole's_images_already_included_eV": 2.48}}, {"line": "O 1s", "atom": "O4", "which_is": "surface O bonded to H and Si, and to Hf of the species", "atoms_like_it_with_itself": 2, "bond_lengths_ang": {"H": [1.0], "Si": [1.63], "species Hf": [2.3]}, "hydrogen_bonds": ["donated to O, 1.57 Å from the H"], "height_over_the_clean_face's_outermost_heavy_atom_ang": -0.4, "binding_energy_eV": {"r²SCAN": 538.57, "HSE06": 538.58, "PBEsol": 538.47}, "shifts": [{"from": "the substrate's own line", "eV": {"r²SCAN": 0.37, "HSE06": 0.41, "PBEsol": 0.31}, "initial-state_part_in_r²SCAN_eV": 0.56, "final-state_part_in_r²SCAN_eV": -0.19}], "in_r²SCAN": {"bader_charge_without_and_with_the_hole_e": [-1.54, -0.93], "range_of_the_like_atoms'_initial-state_shifts_from_this_one_eV": [0.0, 0.14], "correction_for_the_hole's_images_already_included_eV": 2.36}}], "agreement_of_the_functionals": {"shifts_whose_sign_they_agree_on": 4, "shifts_whose_sign_they_disagree_on": 0, "their_mean_span": "0.06 eV, or 4% of the shifts' mean size"}, "clean_face's_top_atoms'_binding_energies_in_r²SCAN_eV": ["O bonded to H and Si, 0.0 Å deep: 537.80", "O bonded to H and Si, 0.4 Å deep: 538.92", "O bonded to 2 Si, 2.8 Å deep: 538.15"], "structure": {"about": "In Å, with z along the outward normal. The atoms with lines are numbered, and the rest of the species and the slab's nearest atoms follow.", "cell_ang": [[12.048, 0.0, 0.0], [-0.184, 12.041, 0.0], [0.0, 0.0, 23.0]], "atoms": ["Hf1 0.00 0.00 0.00", "I2 -1.80 -1.11 -1.86", "I3 -1.60 1.99 0.84", "O4 1.53 -1.09 -1.33", "I -0.29 -2.13 1.72", "I 2.35 0.91 1.24", "H 1.44 -2.08 -1.39", "Si 1.84 0.05 -2.45", "O 0.78 1.14 -1.81", "O 1.18 -3.60 -1.08", "H 0.60 -3.59 -0.29", "O 1.51 -0.43 -3.96", "O 3.32 0.65 -2.40", "H 0.75 2.11 -1.96", "H 4.47 -1.06 -0.36", "O 4.82 -1.21 -1.24", "O -4.44 0.69 -3.40", "O 0.79 -3.73 -3.63"]}, "run_times": ["the ground state of a slab in VASP, in PBEsol and then r²SCAN and then HSE06, with its answer to a field (106 atoms): 1,122 s on 16 vCPUs (AMD EPYC).", "a core hole of a slab in VASP, in PBEsol and then r²SCAN and then HSE06, 4 runs (106 atoms): 640 to 938 s each on 16 vCPUs (AMD EPYC)."]}